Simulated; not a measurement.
{"formula": "MgRh2Se4", "space_group": "Fd-3m", "property": "relaxed structure and formation energy", "method": {"name": "r²SCAN", "program": "dft", "known_error": "On compounds other than oxides and halides in our tests, it missed measured formation enthalpies by 0.06 eV per atom and volumes by 1.6% on average. Its competing phases and elements may have used one too. Put on one zero, their energies agreed within 0.13 meV per atom in nine of ten, but about one magnetic run in fifty ended in another state."}, "notes": ["A learned potential took the relaxation's first steps, and DFT finished it. No distortion of lower symmetry was looked for, except any that an order of spins or orbitals brings, so the crystal may be unstable against one.", "The hull is built from a list of measured and predicted phases of these elements, in the same method. Most of those were relaxed by a learned potential and then loosely by DFT, which in a few left the potential's cell as it was.", "In our tests the cohesive energies of 22 transition metals missed by 0.4 eV per atom on average, and a compound carries its elements' errors in proportion.", "The formation energy is relative to hcp Mg, fcc Rh and trigonal Se.", "Our list of phases has no other structure of this formula, so none was compared."], "values": {"formation_energy_eV_per_atom": -0.754, "energy_above_hull_meV_per_atom": 32, "cohesive_energy_eV_per_atom": 4.0, "band_gap_eV": 0.9, "gap_is_direct": false, "least_direct_gap_eV": 0.98, "density_g_per_cm3": 6.06, "volume_Å3_per_atom": 21.39, "magnetic_order": "none", "dimensions_of_bonding": 3, "is_polar": false, "nearest_neighbours_Å": {"Rh–Se": 2.5, "Mg–Se": 2.58}, "neighbours": {"Mg": "4 Se at 2.58 Å [MgSe₄ tetrahedron]", "Rh": "6 Se at 2.50 Å [RhSe₆ octahedron, angles 82 to 98°]", "Se": "3 Rh at 2.50 Å and 1 Mg at 2.58 Å"}, "shortest_distances_of_other_pairs_Å": {"Rh–Rh": 3.75}, "lowest_mixture_of_other_formulas": [{"formula": "Rh2Se3", "space_group": "Pbcn", "share_of_atoms": 0.714, "formation_energy_eV_per_atom": -0.512, "structure_is_from": "the Materials Project"}, {"formula": "MgSe", "space_group": "P6_3mc", "share_of_atoms": 0.286, "formation_energy_eV_per_atom": -1.473, "structure_is_from": "the Materials Project"}], "energy_above_that_mixture_meV_per_atom": 32}, "structure": {"origin_choice": 2, "cell": {"a": 10.62}, "sites": [["Mg", "8a", 0.125, 0.125, 0.125], ["Rh", "16d", 0.5, 0.5, 0.5], ["Se", "32e", 0.2653, 0.2653, 0.2653]], "relaxed_in": "r²SCAN", "before_relaxation": {"source": "a calculated one from the Alexandria database", "space_group": "Fd-3m", "origin_choice": 2, "cell": {"a": 10.706}, "sites": [["Mg", "8a", 0.125, 0.125, 0.125], ["Rh", "16d", 0.5, 0.5, 0.5], ["Se", "32e", 0.2659, 0.2659, 0.2659]]}}, "notes_on_the_results": {"notes": ["Through its 4 Se, Mg shares corners with 12 Rh. Through its 6 Se, Rh shares edges with 6 Rh, and corners with 6 Mg.", "The MgSe in the mixture lies 11 meV per atom below a measured form, which is in space group Fm-3m (COD 9008673).", "No moments survive from a start with parallel spins.", "The band gap is indirect, from a point near k = (0.59, 0.59, 0) to a point near k = (0.89, 0, 0). The least direct gap lies at a point near k = (0.89, 0, 0). Here k is in the reciprocal axes of the conventional cell.", "At its size, the gap in r²SCAN is typically 20 to 40% too narrow, by our tests, and can be under half the real one."]}, "run_times": {"relaxation_and_ground_state": ["The learned potential PET-MAD, first guess at the structure, which DFT may not use (14 atoms): 9 s on 4 vCPUs (AMD EPYC).", "r²SCAN single point, 2 runs (14 atoms): 9 s (3×3×3 k-mesh, spin-polarised) and 11 s (5×5×5 k-mesh) on 4 vCPUs (AMD EPYC).", "r²SCAN relaxation (14 atoms, 3×3×3 k-mesh, 4 steps): 10 s on 4 vCPUs (AMD EPYC).", "r²SCAN single point with band energies, 3 runs (14 atoms, 3×3×3 k-mesh): from 7 s (bands at 10 k-points) to 12 s (bands at 17 k-points) on 4 vCPUs (AMD EPYC), summing to 31 s.", "Together these used 4.7 vCPU-minutes."]}}